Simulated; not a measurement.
{"series": "Ions by the loss of NH2 from SiFₙ(NH2), in the gas", "what_changes": "the number of F ligands, n", "about": "These values are gathered from the members' own records, and the series may have further members that aren't given here. A pair of members is compared in the methods that have both. The methods disagree on it if two put it in opposite orders, each by more than any stated margin, and it's otherwise too close to tell if one is within that margin. Signs are counted likewise. A percentage is null where the mean size is within the margin. Agreement between methods doesn't show that they're right.", "quantities": [{"quantity": "the threshold at 0 K of dissociative attachment, with the electron on what is lost, in eV", "methods_and_checks": ["A threshold is the least energy that an electron has to bring for the parts at rest, with no barrier or resonance calculated, and a negative one means that the step gives out energy. Single points in PySCF, in a triple-zeta basis with diffuse functions (quadruple zeta for CCSD(T)), on ωB97X-D3(BJ) structures, with a shared spin–orbit shift and, unless the value is vertical, zero-point energy. A member may never have been made. Each ion has the lowest form that any start reached. Other isomers weren't searched for, and may lie lower. Thresholds of attachment aren't checked against measurements."], "members": [{"member": "e⁻ + Si(NH2) → Si + NH2⁻", "ωB97M-V": 3.76, "PBE0-D3(BJ)": 3.8, "r²SCAN-D4": 3.76, "B2GP-PLYP-D3(BJ)": 3.69, "CCSD(T)": 3.62}, {"member": "e⁻ + SiF(NH2) → SiF + NH2⁻", "ωB97M-V": 4.02, "PBE0-D3(BJ)": 3.97, "r²SCAN-D4": 3.94, "B2GP-PLYP-D3(BJ)": 3.93, "CCSD(T)": 3.9}, {"member": "e⁻ + SiF2(NH2) → SiF2 + NH2⁻", "ωB97M-V": 1.71, "PBE0-D3(BJ)": 2.11, "r²SCAN-D4": 2.21, "B2GP-PLYP-D3(BJ)": 1.93, "CCSD(T)": 1.8}, {"member": "e⁻ + SiF3(NH2) → SiF3 + NH2⁻", "ωB97M-V": 4.48, "PBE0-D3(BJ)": 4.36, "r²SCAN-D4": 4.26, "B2GP-PLYP-D3(BJ)": 4.38, "CCSD(T)": 4.39}], "agreement": {"margin": 0.05, "all methods": {"on_each_member's_sign": {"agree": 4, "disagree": 0}, "on_each_pair's_order": {"agree": 6, "disagree": 0}}, "PBE0-D3(BJ) against ωB97M-V": {"on_each_member's_sign": {"agree": 4, "disagree": 0}, "on_each_pair's_order": {"agree": 6, "disagree": 0}, "mean_difference": 0.0675, "mean_absolute_difference_as_percent_of_the_mean_size": 4.4, "mean_absolute_difference_in_changes_between_members_as_percent_of_their_mean_size": 19.3}, "r²SCAN-D4 against ωB97M-V": {"on_each_member's_sign": {"agree": 4, "disagree": 0}, "on_each_pair's_order": {"agree": 6, "disagree": 0}, "mean_difference": 0.05, "mean_absolute_difference_as_percent_of_the_mean_size": 5.7, "mean_absolute_difference_in_changes_between_members_as_percent_of_their_mean_size": 26.1}, "B2GP-PLYP-D3(BJ) against ωB97M-V": {"on_each_member's_sign": {"agree": 4, "disagree": 0}, "on_each_pair's_order": {"agree": 6, "disagree": 0}, "mean_difference": -0.01, "mean_absolute_difference_as_percent_of_the_mean_size": 3.4, "mean_absolute_difference_in_changes_between_members_as_percent_of_their_mean_size": 11.4}, "CCSD(T) against ωB97M-V": {"on_each_member's_sign": {"agree": 4, "disagree": 0}, "on_each_pair's_order": {"agree": 6, "disagree": 0}, "mean_difference": -0.065, "mean_absolute_difference_as_percent_of_the_mean_size": 3.1, "mean_absolute_difference_in_changes_between_members_as_percent_of_their_mean_size": 8.4}}}, {"quantity": "the threshold at 0 K of dissociative ionisation, in eV", "methods_and_checks": ["A threshold is the least energy that an electron has to bring for the parts at rest, with no barrier or resonance calculated, and a negative one means that the step gives out energy. Single points in PySCF, in a triple-zeta basis with diffuse functions (quadruple zeta for CCSD(T)), on ωB97X-D3(BJ) structures, with a shared spin–orbit shift and, unless the value is vertical, zero-point energy. A member may never have been made. Each ion has the lowest form that any start reached. Other isomers weren't searched for, and may lie lower. The check that follows covers only the members that are marked as within it. On 16 measured thresholds of dissociative ionisation (of halomethanes, three hydrides and three carbonyls), ωB97M-V is off by a mean of 0.25 eV (2.1%), which passes the limit of 3% that was set beforehand, as do its trends."], "members": [{"member": "e⁻ + Si(NH2) → Si⁺ + NH2 + 2 e⁻", "ωB97M-V": 12.33, "PBE0-D3(BJ)": 12.53, "r²SCAN-D4": 12.59, "B2GP-PLYP-D3(BJ)": 12.34, "CCSD(T)": 12.45}, {"member": "e⁻ + SiF(NH2) → SiF⁺ + NH2 + 2 e⁻", "ωB97M-V": 11.86, "PBE0-D3(BJ)": 12.03, "r²SCAN-D4": 12.03, "B2GP-PLYP-D3(BJ)": 11.91, "CCSD(T)": 11.98}, {"member": "e⁻ + SiF2(NH2) → SiF2⁺ + NH2 + 2 e⁻", "ωB97M-V": 13.17, "PBE0-D3(BJ)": 13.27, "r²SCAN-D4": 13.18, "B2GP-PLYP-D3(BJ)": 13.21, "CCSD(T)": 13.29}, {"member": "e⁻ + SiF3(NH2) → SiF3⁺ + NH2 + 2 e⁻", "ωB97M-V": 14.15, "PBE0-D3(BJ)": 14.14, "r²SCAN-D4": 14.04, "B2GP-PLYP-D3(BJ)": 14.13, "CCSD(T)": 14.19}], "agreement": {"margin": 0.05, "all methods": {"on_each_member's_sign": {"agree": 4, "disagree": 0}, "on_each_pair's_order": {"agree": 6, "disagree": 0}}, "PBE0-D3(BJ) against ωB97M-V": {"on_each_member's_sign": {"agree": 4, "disagree": 0}, "on_each_pair's_order": {"agree": 6, "disagree": 0}, "mean_difference": 0.115, "mean_absolute_difference_as_percent_of_the_mean_size": 0.9, "mean_absolute_difference_in_changes_between_members_as_percent_of_their_mean_size": 9.1}, "r²SCAN-D4 against ωB97M-V": {"on_each_member's_sign": {"agree": 4, "disagree": 0}, "on_each_pair's_order": {"agree": 6, "disagree": 0}, "mean_difference": 0.0825, "mean_absolute_difference_as_percent_of_the_mean_size": 1.1, "mean_absolute_difference_in_changes_between_members_as_percent_of_their_mean_size": 16.5}, "B2GP-PLYP-D3(BJ) against ωB97M-V": {"on_each_member's_sign": {"agree": 4, "disagree": 0}, "on_each_pair's_order": {"agree": 6, "disagree": 0}, "mean_difference": 0.02, "mean_absolute_difference_as_percent_of_the_mean_size": 0.2, "mean_absolute_difference_in_changes_between_members_as_percent_of_their_mean_size": 3.1}, "CCSD(T) against ωB97M-V": {"on_each_member's_sign": {"agree": 4, "disagree": 0}, "on_each_pair's_order": {"agree": 6, "disagree": 0}, "mean_difference": 0.1, "mean_absolute_difference_as_percent_of_the_mean_size": 0.8, "mean_absolute_difference_in_changes_between_members_as_percent_of_their_mean_size": 3.1}}}, {"quantity": "the threshold at 0 K of dissociative attachment, with the electron on what remains, in eV", "methods_and_checks": ["A threshold is the least energy that an electron has to bring for the parts at rest, with no barrier or resonance calculated, and a negative one means that the step gives out energy. Single points in PySCF, in a triple-zeta basis with diffuse functions (quadruple zeta for CCSD(T)), on ωB97X-D3(BJ) structures, with a shared spin–orbit shift and, unless the value is vertical, zero-point energy. A member may never have been made. Each ion has the lowest form that any start reached. Other isomers weren't searched for, and may lie lower. Thresholds of attachment aren't checked against measurements."], "members": [{"member": "e⁻ + Si(NH2) → Si⁻ + NH2", "ωB97M-V": 3.15, "PBE0-D3(BJ)": 2.9, "r²SCAN-D4": 2.77, "B2GP-PLYP-D3(BJ)": 3.09, "CCSD(T)": 2.94}, {"member": "e⁻ + SiF(NH2) → SiF⁻ + NH2", "ωB97M-V": 3.95, "PBE0-D3(BJ)": 3.56, "r²SCAN-D4": 3.44, "B2GP-PLYP-D3(BJ)": 3.81, "CCSD(T)": 3.8}, {"member": "e⁻ + SiF2(NH2) → SiF2⁻ + NH2", "ωB97M-V": 2.18, "PBE0-D3(BJ)": 2.2, "r²SCAN-D4": 2.24, "B2GP-PLYP-D3(BJ)": 2.31, "CCSD(T)": 2.27}, {"member": "e⁻ + SiF3(NH2) → SiF3⁻ + NH2", "ωB97M-V": 2.61, "PBE0-D3(BJ)": 2.61, "r²SCAN-D4": 2.64, "B2GP-PLYP-D3(BJ)": 2.72, "CCSD(T)": 2.73}], "agreement": {"margin": 0.05, "all methods": {"on_each_member's_sign": {"agree": 4, "disagree": 0}, "on_each_pair's_order": {"agree": 6, "disagree": 0}}, "PBE0-D3(BJ) against ωB97M-V": {"on_each_member's_sign": {"agree": 4, "disagree": 0}, "on_each_pair's_order": {"agree": 6, "disagree": 0}, "mean_difference": -0.155, "mean_absolute_difference_as_percent_of_the_mean_size": 5.6, "mean_absolute_difference_in_changes_between_members_as_percent_of_their_mean_size": 25.3}, "r²SCAN-D4 against ωB97M-V": {"on_each_member's_sign": {"agree": 4, "disagree": 0}, "on_each_pair's_order": {"agree": 6, "disagree": 0}, "mean_difference": -0.2, "mean_absolute_difference_as_percent_of_the_mean_size": 8.2, "mean_absolute_difference_in_changes_between_members_as_percent_of_their_mean_size": 36.2}, "B2GP-PLYP-D3(BJ) against ωB97M-V": {"on_each_member's_sign": {"agree": 4, "disagree": 0}, "on_each_pair's_order": {"agree": 6, "disagree": 0}, "mean_difference": 0.01, "mean_absolute_difference_as_percent_of_the_mean_size": 3.7, "mean_absolute_difference_in_changes_between_members_as_percent_of_their_mean_size": 16.8}, "CCSD(T) against ωB97M-V": {"on_each_member's_sign": {"agree": 4, "disagree": 0}, "on_each_pair's_order": {"agree": 6, "disagree": 0}, "mean_difference": -0.0375, "mean_absolute_difference_as_percent_of_the_mean_size": 4.8, "mean_absolute_difference_in_changes_between_members_as_percent_of_their_mean_size": 21.0}}}]}